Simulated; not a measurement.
{"conductor": "Nb3Al (A15)", "space_group": "Pm-3n (223)", "shape": "a free-standing wire along [111]", "atoms_in_the_bare_cut's_repeat": "Al6Nb18", "nominal_diameter_nm_at_r²SCAN's_lattice": 0.77, "series": ["The wires of Nb3Al (A15) along [111]", "Conductors' bare wires of about 0.8 nm in diameter"], "about": "The ballistic conductance counts the channels that are open along the current, with the atoms at rest. It's the most that this perfect periodic structure could pass, with ideal contacts, and isn't a resistivity: a real line conducts far less once it's longer than a mean free path, and roughness can scatter its surface's states most.", "method": "Plane-wave PAW DFT in VASP, in r²SCAN, PBEsol, RPBE and PBEsol+SOC, at 450 eV, with the datasets Al and Nb_pv, about 11 Å of vacuum and no dipole correction. The structure is r²SCAN's, and in PBEsol and RPBE it's scaled evenly to that method's own bulk volume, without being relaxed again. PBEsol+SOC adds spin–orbit coupling to PBEsol's converged potential, without further self-consistency. The self-consistent run, which gives the work function, has a Gaussian smearing of 0.06 eV, and k-points that span 60 Å or more. In its fixed potential we took the bands and their slopes at 21 k-points in r²SCAN, on a mesh that is 3 times as fine near the Fermi level. Our own script then continued each level linearly across its cell of that mesh, found the chemical potential at 300 K, and averaged the number of open channels over the electrons' energies. The bulk's values are calculated likewise, along the same direction. The nominal diameter and cross-section are those of a cylinder that holds the conductor's atoms at the bulk's mean volume for an atom. The excess energy is at 0 K, over as much of the bulk crystal as its atoms make. 1 fΩ m² is 10⁻¹⁵ Ω m², and one quantum is 77.5 µS.", "structure_found_by": "Of the round cuts of about this diameter through the crystal, we took the one that breaks the fewest bonds for its girth and keeps near the formula, by a count of bonds and not by DFT. It keeps r²SCAN's bulk lattice along its axis, in the shortest repeat. PBEsol relaxed all its atoms, both as cut and from a shaken start with no symmetry. The shaken one ended no lower, to within 8 meV, so r²SCAN then relaxed the other. Longer repeats and other packings weren't searched, so it needn't be the lowest form, and a real wire might reconstruct or break up. r²SCAN's relaxation has 0.1 eV of smearing, and k-points that span 80 Å or more. With those it also tried a start with parallel moments and one with mixed signs. The cell is 0.060 eV lower with moments, so it was relaxed again with them, and the other methods start from those. Each method's final run also started from larger moments, whose state is taken, with no further relaxation, if it's over 3 meV lower. r²SCAN was also searched again with its final run's settings, from parallel and mixed moments, and the lowest settled state is taken if it's over 3 meV lower, in that method alone and with no further relaxation. Another magnetic order may be lower still.", "tests": "Our sums gave free electrons' exact conductance within 1% in one, two and three dimensions, but they can miscount at a node or a small gap, usually upwards, unless the mesh there is very fine. Several metals' bulk conductances are within about 1% of those that a second code, our DFT code, gave by another method, and CoSi's and CuAl2's within 3%. A finer mesh moved most tested bulks' by at most about 1%. In six wires, of Cu, Ru, Mo, NiAl, CoSi and NbAs, a cutoff of 600 eV, 5 Å more vacuum or denser k-points in the self-consistent run moved r²SCAN's conductance by at most 1.3%, its excess energy by 0.2% and its work function by 0.09 eV (2%). Two other settings matter more. ", "lab_check": "The conductance hasn't been checked against measurements. The work functions missed our check, on 24 clean faces of ten elements, in films of 1.5 nm or more, against Derry, Kern and Worth's recommended values (as arXiv:1902.07811 quotes them). On average r²SCAN's were 0.28 eV (5.9%) off, PBEsol's 0.20 eV (4.2%) and RPBE's 0.41 eV (8.7%), mostly too low, where our mark was 5%. Their changes between faces were 38 to 43% off, against a mark of 35%, though about 89% had the right sign.", "doubts": ["Some of these results are doubtful; see the notes after them."], "results": {"r²SCAN": {"ballistic_conductance_along": {"[111]": {"in_quanta_of_2e2_over_h": 2.55, "per_area_of_the_cross_section_per_fOhm_m2": 0.421, "the_bulk's_per_fOhm_m2": 1.02, "over_the_bulk's": 0.411, "quanta_with_the_chemical_potential_shifted_by_eV": {"-0.2": 4.13, "-0.1": 2.43, "+0.1": 3.15, "+0.2": 2.7}, "percent_in_the_up_spin": 20, "conductivity_over_the_bulk's_if_all_states_had_one_lifetime": 0.528}}, "density_of_states_at_the_chemical_potential_per_eV_and_atom_of_the_conductor": 0.638, "the_bulk's_density_of_states": 1.75, "work_function_eV": 3.49, "excess_energy_eV_per_atom": 1.3, "excess_energy_per_nominal_surface_J_m2": 2.28, "moments_in_the_atoms'_spheres_muB": {"least": -0.11, "most": 0.36, "sum": 2.51}}, "PBEsol": {"lengths_scaled_by": 0.9917, "ballistic_conductance_along": {"[111]": {"in_quanta_of_2e2_over_h": 5.4, "per_area_of_the_cross_section_per_fOhm_m2": 0.906, "the_bulk's_per_fOhm_m2": 1.0, "over_the_bulk's": 0.902, "quanta_with_the_chemical_potential_shifted_by_eV": {"-0.2": 5.06, "-0.1": 6.05, "+0.1": 2.35, "+0.2": 1.64}, "conductivity_over_the_bulk's_if_all_states_had_one_lifetime": 0.858}}, "density_of_states_at_the_chemical_potential_per_eV_and_atom_of_the_conductor": 1.34, "the_bulk's_density_of_states": 1.7, "work_function_eV": 3.63, "excess_energy_eV_per_atom": 1.343, "excess_energy_per_nominal_surface_J_m2": 2.4, "moments_in_the_atoms'_spheres_muB": "none"}, "RPBE": {"lengths_scaled_by": 1.0073, "ballistic_conductance_along": {"[111]": {"in_quanta_of_2e2_over_h": 4.92, "per_area_of_the_cross_section_per_fOhm_m2": 0.801, "the_bulk's_per_fOhm_m2": 1.01, "over_the_bulk's": 0.796, "quanta_with_the_chemical_potential_shifted_by_eV": {"-0.2": 5.19, "-0.1": 5.57, "+0.1": 2.75, "+0.2": 1.75}, "percent_in_the_up_spin": 38, "conductivity_over_the_bulk's_if_all_states_had_one_lifetime": 0.783}}, "density_of_states_at_the_chemical_potential_per_eV_and_atom_of_the_conductor": 1.27, "the_bulk's_density_of_states": 1.91, "work_function_eV": 3.42, "excess_energy_eV_per_atom": 1.141, "excess_energy_per_nominal_surface_J_m2": 1.98, "moments_in_the_atoms'_spheres_muB": {"least": -0.02, "most": 0.13, "sum": 1.05}}, "PBEsol+SOC": {"lengths_scaled_by": 0.9917, "ballistic_conductance_along": {"[111]": {"in_quanta_of_2e2_over_h": 5.01, "per_area_of_the_cross_section_per_fOhm_m2": 0.841, "the_bulk's_per_fOhm_m2": 0.945, "over_the_bulk's": 0.889, "quanta_with_the_chemical_potential_shifted_by_eV": {"-0.2": 4.92, "-0.1": 5.66, "+0.1": 2.3, "+0.2": 1.65}, "conductivity_over_the_bulk's_if_all_states_had_one_lifetime": 0.839}}, "density_of_states_at_the_chemical_potential_per_eV_and_atom_of_the_conductor": 1.32, "the_bulk's_density_of_states": 1.67}}, "agreement_on_the_conductance_per_area": {"[111]": {"range_across_methods_as_percent_of_their_mean": 65, "it_is": "below the bulk's in every method"}}, "inside_the_wire": {"about": "In r²SCAN. The shares of the conductance along [111] weigh each state by its projections on the atoms' spheres, which favour d orbitals.", "a_bond_joins_atoms_of_the_ideal_cut_within_A": 3.49, "percent_of_the_bulk's_bonds_lost": 37, "mean_change_in_a_bond's_length_percent": -3.2, "widest_distance_across_between_nuclei_A": 6.6, "percent_of_atoms_that_lost_a_bond": 88, "percent_of_the_conductance_on_those": 95}, "structure_in_r²SCAN": {"repeat_A": [[9.0151, 0.0, 0.0]], "currents'_directions": {"[111]": [1.0, 0.0, 0.0]}, "atoms_A": [["Nb", 3.756, 4.625, 7.474], ["Nb", 0.751, 5.09, 8.279], ["Nb", 6.761, 4.16, 8.279], ["Nb", 8.198, 6.387, 6.548], ["Nb", 2.188, 2.477, 7.216], ["Nb", 5.193, 5.011, 10.268], ["Nb", 5.324, 6.773, 7.216], ["Nb", 8.329, 2.863, 6.547], ["Nb", 2.319, 4.239, 10.268], ["Al", 7.417, 6.66, 9.232], ["Al", 6.106, 4.585, 5.638], ["Al", 1.407, 4.665, 5.638], ["Al", 3.101, 6.7, 9.162], ["Al", 0.096, 2.59, 9.232], ["Al", 4.412, 2.55, 9.162], ["Nb", 2.254, 7.105, 6.579], ["Nb", 5.259, 2.145, 6.579], ["Nb", 8.264, 4.625, 10.874], ["Nb", 3.648, 3.295, 4.969], ["Nb", 0.643, 7.924, 8.38], ["Nb", 0.86, 6.594, 10.683], ["Nb", 6.653, 2.656, 10.683], ["Nb", 3.865, 5.955, 4.969], ["Nb", 6.87, 1.326, 8.38]], "their_moments_muB": [-0.1, -0.1, -0.1, 0.32, 0.32, 0.32, 0.32, 0.32, 0.32, -0.01, -0.01, -0.01, -0.01, -0.01, -0.01, 0.34, 0.34, 0.34, -0.01, -0.01, -0.01, -0.01, -0.01, -0.01]}, "notes_on_the_results": {"doubts": ["It has moments in r²SCAN, unlike the bulk in these runs. r²SCAN tends to overestimate a metal's moments, so they may be too large or spurious.", "The methods differ by over half on the largest moment, which is part of their spread.", "In PBEsol and PBEsol+SOC the conductance changes by over half within 0.1 eV of the chemical potential, so a small error in the levels would move it much."]}, "run_times": ["r²SCAN relaxation of a bulk crystal, in VASP, 2 runs (8 atoms): 41 to 96 s each on 16 vCPUs (AMD EPYC).", "r²SCAN bands of a bulk crystal, in VASP (8 atoms): 322 s on 32 vCPUs (AMD EPYC).", "PBEsol relaxation of a bulk crystal, in VASP, 2 runs (8 atoms): 20 to 52 s each on 16 vCPUs (AMD EPYC).", "PBEsol bands of a bulk crystal, in VASP (8 atoms): 122 s on 32 vCPUs (Intel Xeon).", "RPBE relaxation of a bulk crystal, in VASP, 2 runs (8 atoms): 23 to 53 s each on 16 vCPUs (AMD EPYC).", "RPBE bands of a bulk crystal, in VASP (8 atoms): 113 s on 32 vCPUs (AMD EPYC).", "PBEsol bands with spin–orbit coupling of a bulk crystal, in VASP (8 atoms): 656 s on 32 vCPUs (AMD EPYC).", "PBEsol relaxation of a wire, in VASP, 2 runs (24 atoms): 517 to 922 s each on 32 vCPUs (AMD EPYC).", "r²SCAN relaxation of a wire, in VASP, 2 runs (24 atoms): 1,027 to 2,855 s each on 32 vCPUs (AMD EPYC).", "r²SCAN single point of a wire, in VASP, 5 runs (24 atoms): 892 to 2,139 s each on 32 vCPUs (AMD EPYC, Intel Xeon).", "r²SCAN bands of a wire, in VASP (24 atoms): 3,882 s on 32 vCPUs (AMD EPYC).", "r²SCAN single point of a bulk crystal, in VASP (8 atoms): 166 s on 16 vCPUs (Intel Xeon).", "PBEsol bands of a wire, in VASP (24 atoms): 3,002 s on 32 vCPUs (AMD EPYC).", "PBEsol single point of a wire, in VASP (24 atoms): 474 s on 32 vCPUs (Intel Xeon).", "PBEsol single point of a bulk crystal, in VASP (8 atoms): 111 s on 16 vCPUs (Intel Xeon).", "RPBE bands of a wire, in VASP (24 atoms): 3,221 s on 32 vCPUs (AMD EPYC).", "RPBE single point of a wire, in VASP (24 atoms): 695 s on 32 vCPUs (AMD EPYC).", "RPBE single point of a bulk crystal, in VASP (8 atoms): 125 s on 16 vCPUs (AMD EPYC).", "PBEsol bands with spin–orbit coupling of a wire, in VASP (24 atoms): 12,490 s on 32 vCPUs (Intel Xeon)."]}